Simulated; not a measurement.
{"formula": "Ti2Co2Ga", "space_group": "Immm", "property": "Bader charges", "method": {"name": "r²SCAN, with Bader's analysis of the density", "program": "our DFT code", "known_error": "In our tests on over 100 crystals, our DFT code's and VASP's mean charges of an element differed by 0.01 e in the median, and by about 0.3 e at most, in perchlorates, where our DFT code's match a calculation with all the electrons."}, "notes": ["A Bader charge is not an oxidation state: in a salt it's usually smaller, and in an alloy it also counts how the atoms share the space.", "Our own script averages the atoms' charges, and gives any maximum of the density on a bond between two like atoms of a non-metal or metalloid to those atoms.", "Electrons between the atoms, as in an electride, count as an atom's unless the density has a maximum there.", "The remaining notes are on the crystal's structure and ground state.", "r²SCAN puts the magnetic metals Cr, Fe and Co too low in energy beside many of their compounds, so one that has been made can seem unstable, most of all where that element is among its competing phases."], "structure": {"cell": {"a": 4.028, "b": 4.977, "c": 6.732}, "sites": [["Ti", "4i", 0, 0, 0.2964], ["Co", "4g", 0, 0.2692, 0], ["Ga", "2b", 0, 0.5, 0.5]], "relaxed_in": "r²SCAN", "starting_structure": "a calculated one from the Alexandria database"}, "values": {"mean_charges_e": {"Ti": 1.32, "Co": -1.17, "Ga": -0.29}, "mean_basin_volumes_Å3": {"Ti": 10.3, "Co": 15.8, "Ga": 15.2}}, "ground_state": {"method": "r²SCAN", "program": "our DFT code", "energy_above_hull_meV_per_atom": 147, "magnetic_order": "none"}, "run_times": {"this_property": ["Our DFT code, r²SCAN single point with Bader charges (5 atoms, 1,280 k-points): 29 s on 4 vCPUs (AMD EPYC)."]}}